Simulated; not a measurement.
{"formula": "C4H10N16O8", "space_group": "P-1", "property": "effective masses", "method": {"name": "r²SCAN+rVV10 without spin–orbit coupling or phonons, as the bare bands' conductivity masses, averaged over each edge's carriers at 300 K", "program": "The DFT code and BoltzTraP2 26.3.1"}, "notes": ["A carrier's mass is the harmonic mean over directions.", "The distance to the next band is the least at one k-point, among the states within 0.1 eV of the edge.", "A density-of-states mass gives the effective density of states at 300 K, and can lie under the conductivity mass where a band isn't parabolic.", "Coordinates of k are in the reciprocal axes of the conventional cell.", "The remaining notes are on the crystal's structure and ground state.", "In a crystal of molecules, the gap in r²SCAN+rVV10 was typically 35 to 45% narrower than by G₀W₀ in our tests."], "structure": {"cell": {"a": 6.423, "b": 7.584, "c": 8.376, "alpha": 97.59, "beta": 106.58, "gamma": 111.45}, "sites": [["C", "2i", 0.0277, 0.0429, 0.0892], ["C", "2i", 0.231, 0.1723, 0.3667], ["H", "2i", 0.0616, 0.7885, 0.5936], ["H", "2i", 0.3992, 0.9235, 0.1595], ["H", "2i", 0.4073, 0.3309, 0.618], ["H", "2i", 0.439, 0.7693, 0.4745], ["H", "2i", 0.4758, 0.8466, 0.8524], ["O", "2i", 0.1068, 0.748, 0.3839], ["O", "2i", 0.2388, 0.5021, 0.6972], ["O", "2i", 0.2769, 0.473, 0.1675], ["O", "2i", 0.4153, 0.669, 0.0202], ["N", "2i", 0.0123, 0.169, 0.3235], ["N", "2i", 0.0809, 0.3698, 0.8918], ["N", "2i", 0.0789, 0.3841, 0.7325], ["N", "2i", 0.1163, 0.9119, 0.8491], ["N", "2i", 0.2442, 0.0905, 0.2184], ["N", "2i", 0.2713, 0.5136, 0.0292], ["N", "2i", 0.4027, 0.2346, 0.5196], ["N", "2i", 0.4482, 0.0668, 0.2172]], "relaxed_in": "r²SCAN+rVV10", "starting_structure": "a measured one from the Crystallography Open Database"}, "values": {"electron_mass_mₑ": 7.0, "electron_masses_by_direction_mₑ": {"at 8° from a": 3.3, "at 8° from the normal to the ab plane": 9.6, "at 17° from the normal to the ac plane": 41}, "electron_density_of_states_mass_mₑ": 7.1, "effective_density_of_conduction_states_at_300_K_per_cm3": 4.7e+20, "conduction_bottom_at": "zone-boundary point k = (0.5, 0, 0)", "distance_to_the_next_conduction_band_eV": 0.35, "hole_mass_mₑ": 13, "hole_masses_by_direction_mₑ": {"at 10° from the normal to the ab plane": 6.0, "at 22° from [110]": 29, "at 15° from [1−10]": 41}, "hole_density_of_states_mass_mₑ": 9.8, "effective_density_of_valence_states_at_300_K_per_cm3": 7.7e+20, "valence_top_at": "zone-boundary point k = (0.5, 0, 0)", "distance_to_the_next_valence_band_eV": 0.41}, "ground_state": {"method": "r²SCAN+rVV10", "program": "dft", "energy_above_hull_meV_per_atom": 557, "magnetic_order": "none"}, "notes_on_the_results": {"on_the_method": {"known_error": "We have no test on crystals of molecules or on bands as narrow as its electrons' and holes', whose masses depend strongly on the functional, and whose real carriers often hop as small polarons."}}, "run_times": {"this_property": ["r²SCAN+rVV10 single point with band energies, 4 runs (38 atoms, 36 k-points): from 14 s (bands at 98 k-points) to 59 s (bands at 320 k-points) on 16 vCPUs, summing to 2.0 min.", "BoltzTraP2, band interpolation and Boltzmann transport (38 atoms, 4 bands, 331 irreducible k-points): 3 s on 4 vCPUs (AMD EPYC).", "Together these used 33 vCPU-minutes."]}}